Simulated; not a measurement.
{"formula": "Ce3NiPt2InSn2", "space_group": "Amm2", "property": "electric field gradients and quadrupole couplings", "method": {"name": "r²SCAN", "program": "our DFT code", "known_error": "These runs use our DFT code's usual PAW data, as the ground state did."}, "notes": ["The gradients are for atoms at rest. Vzz is the tensor's principal value of largest size. A coupling is the size of eQVzz/h, for the isotope's tabulated quadrupole moment Q (Stone, IAEA, INDC(NDS)-0833, 2021). A site's number counts its element's sites in the structure's order.", "Spin–orbit coupling is left out, which can move the gradients at and beside Ce, Pt, In and Sn. In our tests it moved some heavy elements' by next to nothing, and Bi's in Bi₂Se₃ by over half.", "We haven't compared a gradient at Pt with measurement, so the known error doesn't cover it.", "The gradients are those of the magnetic state, whose order, uneven filling of the orbitals or slight distortion can give a site a gradient or an asymmetry that the structure's symmetry forbids. Where it makes a site's atoms differ, the largest is given. An NQR line leaves out the hyperfine field of that order, which would split it.", "The remaining notes are on the crystal's structure and ground state.", "r²SCAN leaves the 4f electron of trivalent Ce at the Fermi level, which can make an insulator a metal. A partly filled 4f shell has several states in r²SCAN, and a calculation can end in one that is up to 0.1 eV per atom above the lowest.", "r²SCAN can give a metal moments that are too large, or that the real one lacks, and can choose the wrong order."], "caution": "Some of these results are doubtful; see the notes after them.", "structure": {"cell": {"a": 4.068, "b": 13.139, "c": 7.582}, "sites": [["Ce", "2a", 0, 0, 0], ["Ce", "4d", 0, 0.2074, 0.3769], ["Ni", "2a", 0, 0, 0.5955], ["Pt", "4e", 0.5, 0.1658, 0.0852], ["In", "2b", 0.5, 0, 0.345], ["Sn", "4e", 0.5, 0.1196, 0.703]], "relaxed_in": "r²SCAN", "starting_structure": "a calculated one from the Open Quantum Materials Database"}, "values": {"sites": {"Ce1": {"Vzz_1e21_V_per_m2": null}, "Ce2": {"Vzz_1e21_V_per_m2": null}, "Ni": {"Vzz_1e21_V_per_m2": -2.55, "asymmetry": 0.84, "isotope": "61Ni", "quadrupole_coupling_size_MHz": 9.97, "highest_NQR_line_MHz": 5.54}, "Pt": {"Vzz_1e21_V_per_m2": 43.6, "asymmetry": 0.11, "Vzz_axis": "along a"}, "In": {"Vzz_1e21_V_per_m2": 4.67, "asymmetry": 0.21, "isotope": "115In", "quadrupole_coupling_size_MHz": 87.2, "highest_NQR_line_MHz": 14.5}, "Sn": {"Vzz_1e21_V_per_m2": 10.2, "asymmetry": 0.83}}}, "ground_state": {"method": "r²SCAN", "program": "our DFT code", "energy_above_hull_meV_per_atom": 0, "magnetic_order": "antiferromagnetic", "kind_of_order_is_decided_in_this_method": false}, "notes_on_the_results": {"notes": ["In 10²¹ V/m², Vzz comes out as −4.91 (asymmetry 0.27) at Ce1 and −5.8 (asymmetry 0.48) at Ce2. That isn't given as a value, since the f shell may be partly filled, and this calculation can't be relied on for which of its orbitals are filled.", "By Löwdin's projections in our DFT code, Pt's d orbitals hold 8.98 electrons, and dxy + dx²−y² − (dxz + dyz)/2 − dz² is +0.03, with z along the axis of Vzz. These counts move charge from anions to cations, so they compare only between sites with like neighbours, and to about 0.03 electron. A positive imbalance makes Vzz more positive, but uneven p orbitals, which aren't counted, often outweigh it.", "The gradient at Pt is what is left of large parts that cancel.", "The gradient at Ni is less sure than the known error says. In our repeats of gradients over 0.3 × 10²¹ V/m² that passed our other checks, our DFT code's and VASP's sizes differed by over a quarter at 17 of 48 sites of Ni, against 4% of the sites of most other elements.", "At Ni, In and Sn, a coarser mesh of k-points may change the gradient by up to a quarter, or by 0.04 × 10²¹ V/m² where it is small.", "Where the asymmetry is near 1, Vzz's sign and axis say little.", "The remaining notes are on the crystal's structure and ground state.", "The magnetic order is undecided, since the lowest states are too close to rank with confidence.", "Spin–orbit coupling takes the ground state's density of states at the Fermi level from 0.81 to 1.19 per eV per atom. So large a change may come from a sharp peak, and is then unreliable."]}, "run_times": {"this_property": ["Our DFT code, r²SCAN single point with electric field gradients (18 atoms, 480 k-points, spin-polarised): 5.3 min on 16 vCPUs (Intel Xeon).", "Our DFT code, r²SCAN single point with electric field gradients on a coarser k-mesh as a check (18 atoms, 240 k-points, spin-polarised): 6.4 min on 16 vCPUs (Intel Xeon).", "Our DFT code, r²SCAN single point (18 atoms, 240 k-points, spin-polarised): 9.5 min on 16 vCPUs (Intel Xeon).", "Together these used 5.7 vCPU-hours."]}}